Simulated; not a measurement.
{"formula": "Ti3SiCN", "space_group": "P-3m1", "property": "optical response and colour of a metal", "method": {"name": "r²SCAN", "program": "dft", "known_error": "In our tests on 21 metals, its reflectance near 633 nm missed the measured one by 4 percentage points in the median, but by 19 to 28 in copper, TiN and AuAl₂, and in an earlier test by 38 in VN."}, "notes": ["The spectrum is that of independent particles, without local fields or spin–orbit coupling. The free electrons' damping isn't calculated, but taken as 0.1 eV. The transitions between bands are smeared by 0.1 eV, and their lifetimes, which would smooth peaks and dips, are left out.", "A reflectance is a flat surface's at normal incidence, and the colour is that of its mirror reflection in daylight. They and ε are means over polarisations. The film is free-standing and has that mean ε, and the sunlight is AM1.5G. The sphere is far smaller than the wavelength, and a value for a range is a mean over photon energy.", "The lowest plasmon is taken as the first energy at which ε₁ rises through zero with an ε₂ under 2, or under 5 if that zero is sharp. The strongest peak of energy loss can lie far higher. Over 8 eV ε₁ often grazes zero, so the plasmon can be many eV wide, and another zero could have counted. Its energy hasn't been tested against measurement."], "values": {"unscreened_plasma_energy_of_free_electrons_eV": 3.26, "least_unscreened_plasma_energy_over_polarisations_eV": 2.59, "polarisation_of_plasmon_and_onset": "across c", "lowest_plasmon_eV": 16.99, "interband_onset_eV": null, "reflectance_percent": {"450 nm": 48, "550 nm": 52, "633 nm": 57, "650 nm": 58}, "permittivity_at_633_nm": {"ε1": -3.5, "ε2": 19}, "interband_ε2": {"0.5 eV": 58, "0.75 eV": 50, "1 eV": 51, "1.25 eV": 41, "1.5 eV": 31, "2 eV": 19, "3 eV": 13, "5 eV": 9.4}, "plasmonic_quality_−ε1/ε2_at_633_nm": 0.18, "colour_CIELAB": {"L*": 78, "a*": 1, "b*": 4, "C*": 4}, "sunlight_absorbed_by_an_opaque_piece_percent": 41, "daylight_through_a_10_nm_film_percent": 25, "width_of_hyperbolic_range_eV": 0.0, "absorption_of_a_small_sphere_in_water_um2_per_um3": {"400 to 700 nm": 16, "700 to 1350 nm": 4.2}, "mean_interband_ε2_from_800_to_2500_nm": 45}, "structure": {"cell": {"a": 3.018, "c": 17.708}, "sites": [["Ti", "1a", 0, 0, 0], ["Ti", "1b", 0, 0, 0.5], ["Ti", "2d", "1/3", "2/3", 0.1352], ["Ti", "2d", "1/3", "2/3", 0.3636], ["Si", "2c", 0, 0, 0.2487], ["C", "2d", "1/3", "2/3", 0.5727], ["N", "2d", "1/3", "2/3", 0.9312]], "relaxed_in": "r²SCAN", "starting_structure": "a calculated one from the Open Quantum Materials Database"}, "ground_state": {"method": "r²SCAN", "program": "dft", "energy_above_hull_meV_per_atom": 51, "magnetic_order": "none"}, "notes_on_the_results": {"notes": ["The free electrons' plasma energy is 3.26 eV (3.5 across c and 2.6 along c). The plasmon is given for light polarised across c, where the crystal conducts best. That polarisation's ε₁ first rises through zero at 0.61 eV, but with an ε₂ of 48 that is too damped to count as a plasmon. The lowest zero that is sharp, or has little loss, is the plasmon at 16.99 eV.", "For light polarised across c, the ε₂ of the transitions between bands is already over 1 at 0.3 eV, the lowest energy that is looked at, so no onset is given. A clear window, in which it stays under 1 just above the plasmon, is looked for only where the plasmon lies under 5 eV.", "At 633 nm, depending on the polarisation, it reflects 58% across c and 55% along c, a contrast of 3 points.", "The absorption of a small sphere of it in water has no strong, clear peak between 0.5 and 5 eV, but rises to 49 μm² per μm³ by 5 eV. The sphere's plasmon needs ε₁ near −3.5 and a small ε₂.", "From 2.57 eV to 3.18 eV, ε₁ is negative for one polarisation and positive for another, and that is the widest of several such stretches. But to count as hyperbolic it has to be larger in size than ε₂ in both, and no such range is 0.05 eV wide. Within that stretch it comes nearest at 2.92 eV, where ε is −2.4 + 14i across c and 3.7 + 12i along c."]}, "run_times": {"this_property": ["r²SCAN single point with independent-particle optics (12 atoms, 450 k-points, 126 bands, k·p interpolation between the k-points): 1.7 min on 4 vCPUs (Intel Xeon)."]}}